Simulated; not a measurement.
{"formula": "Y3ScMg12", "space_group": "P4/mmm", "property": "relaxed structure and formation energy", "method": {"name": "r²SCAN", "program": "dft", "known_error": "On alloys and other crystals with few anions or none in our tests, it missed measured formation enthalpies by 0.05 eV per atom and volumes by 1.5% on average. Its competing phases and elements may have used any of our builds. Put on one zero, their energies agreed within 0.13 meV per atom in nine of ten, but about one magnetic run in fifty ended in another state."}, "notes": ["A learned potential took the relaxation's first steps, and DFT finished it. No distortion of lower symmetry was looked for, except any that an order of spins or orbitals brings, so the crystal may be unstable against one.", "The hull is built from a list of measured and predicted phases of these elements, in the same method. Most of those were relaxed by a learned potential and then loosely by DFT, which in a few left the potential's cell as it was.", "In our tests the cohesive energies of 22 transition metals missed by 0.4 eV per atom on average, and a compound carries its elements' errors in proportion.", "The states at the Fermi level are averaged over about 0.1 eV.", "A label such as Y1 counts that element's sites, in the structure's order.", "The formation energy is relative to hcp Y (ferromagnetic in r²SCAN, unlike the real metal; the moments lower that metal by about 40 meV per Y atom), hcp Sc (ferromagnetic in r²SCAN, unlike the real metal; the moments lower that metal by about 40 meV per Sc atom) and hcp Mg.", "Our list of phases has no other structure of this formula, so none was compared."], "structure": {"cell": {"a": 4.739, "c": 17.623}, "sites": [["Y", "1a", 0, 0, 0], ["Y", "2g", 0, 0, 0.2583], ["Sc", "1b", 0, 0, 0.5], ["Mg", "1c", 0.5, 0.5, 0], ["Mg", "1d", 0.5, 0.5, 0.5], ["Mg", "2h", 0.5, 0.5, 0.2591], ["Mg", "4i", 0, 0.5, 0.1293], ["Mg", "4i", 0, 0.5, 0.3844]], "relaxed_in": "r²SCAN", "before_relaxation": {"source": "a calculated one from the Alexandria database", "space_group": "P4/mmm", "cell": {"a": 4.61, "c": 18.695}, "sites": [["Y", "1a", 0, 0, 0], ["Y", "2g", 0, 0, 0.2548], ["Sc", "1b", 0, 0, 0.5], ["Mg", "1c", 0.5, 0.5, 0], ["Mg", "1d", 0.5, 0.5, 0.5], ["Mg", "2h", 0.5, 0.5, 0.2546], ["Mg", "4i", 0, 0.5, 0.1274], ["Mg", "4i", 0, 0.5, 0.3812]]}}, "values": {"formation_energy_eV_per_atom": -0.058, "energy_above_hull_meV_per_atom": 25, "cohesive_energy_eV_per_atom": 2.37, "band_gap_eV": 0.0, "states_at_fermi_level_per_eV_per_atom": 0.82, "unenhanced_sommerfeld_coefficient_mJ_per_K2_per_mol_of_atoms": 1.93, "density_g_per_cm3": 2.53, "volume_Å3_per_atom": 24.73, "magnetic_order": "none", "dimensions_of_bonding": 3, "is_polar": false, "nearest_neighbours_Å": {"Mg–Mg": 3.12, "Sc–Mg": 3.12, "Y–Mg": 3.25}, "neighbours": {"Y1 and Y2": "12 Mg at 3.25 to 3.35 Å [cuboctahedron]", "Sc": "12 Mg (8 at 3.12 and 4 at 3.35 Å) [cuboctahedron]", "Mg1 and Mg3": "8 Mg at 3.24 to 3.29 Å and 4 Y at 3.35 Å [cuboctahedron]", "Mg2": "8 Mg at 3.12 Å and 4 Sc at 3.35 Å [cuboctahedron]", "Mg4": "4 Y (2 at 3.28 and 2 at 3.29 Å) and 8 Mg (4 at 3.29 and 4 at 3.35 Å) [cuboctahedron]", "Mg5": "2 Sc at 3.12 Å, 8 Mg (2 at 3.12, 2 at 3.24 and 4 at 3.35 Å) and 2 Y at 3.25 Å [cuboctahedron]"}, "lowest_mixture_of_other_formulas": [{"formula": "Y2Mg7", "space_group": "Cmcm", "share_of_atoms": 0.844, "formation_energy_eV_per_atom": -0.092, "structure_is_by_analogy": true}, {"formula": "ScMg", "space_group": "Pm-3m", "share_of_atoms": 0.094, "formation_energy_eV_per_atom": -0.039, "structure_is_from": "the Materials Project"}, {"formula": "ScMg3", "space_group": "P6_3/mmc", "share_of_atoms": 0.062, "formation_energy_eV_per_atom": -0.033, "structure_is_from": "the Materials Project"}], "energy_above_that_mixture_meV_per_atom": 25}, "notes_on_the_results": {"notes": ["No moments survive from a start with parallel spins."]}, "run_times": {"relaxation_and_ground_state": ["The learned potential PET-MAD, first guess at the structure, which DFT may not use (16 atoms): 14 s on 4 vCPUs (AMD EPYC).", "r²SCAN single point, 3 runs (16 atoms): from 13 s (32 k-points, spin-polarised) to 19 s (98 k-points, spin-polarised, light settings) on 4 vCPUs (AMD EPYC), summing to 45 s.", "r²SCAN single point (16 atoms, 588 k-points): 17 s on 16 vCPUs (AMD EPYC).", "r²SCAN relaxation, 3 runs (16 atoms): from 19 s (128 k-points, 6 steps) to 33 s (98 k-points, spin-polarised, 8 steps) on 16 vCPUs (AMD EPYC), summing to 80 s.", "r²SCAN single point with band energies (16 atoms, 144 k-points, bands at 70 k-points): 14 s on 16 vCPUs (AMD EPYC).", "Together these used 34 vCPU-minutes."]}}